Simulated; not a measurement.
{"formula": "Mg8Pd2Au", "space_group": "Immm", "property": "optical response and colour of a metal", "method": {"name": "r²SCAN", "program": "dft", "known_error": "In our tests on 21 metals, its reflectance near 633 nm missed the measured one by 4 percentage points in the median, but by 19 to 28 in copper, TiN and AuAl₂, and in an earlier test by 38 in VN."}, "notes": ["The spectrum is that of independent particles, without local fields or spin–orbit coupling. The free electrons' damping isn't calculated, but taken as 0.1 eV. The transitions between bands are smeared by 0.1 eV, and their lifetimes, which would smooth peaks and dips, are left out.", "A reflectance is a flat surface's at normal incidence, and the colour is that of its mirror reflection in daylight. They and ε are means over polarisations. The film is free-standing and has that mean ε, and the sunlight is AM1.5G. The sphere is far smaller than the wavelength, and a value for a range is a mean over photon energy. The dip is the lowest clear local minimum from 390 to 750 nm, and its place is only rough.", "The lowest plasmon is taken as the first energy at which ε₁ rises through zero with an ε₂ under 2, or under 5 if that zero is sharp. The strongest peak of energy loss can lie far higher. Over 8 eV ε₁ often grazes zero, so the plasmon can be many eV wide, and another zero could have counted. Its energy hasn't been tested against measurement."], "values": {"unscreened_plasma_energy_of_free_electrons_eV": 5.81, "least_unscreened_plasma_energy_over_polarisations_eV": 4.69, "polarisation_of_plasmon_and_onset": "along a", "lowest_plasmon_eV": 11.46, "interband_onset_eV": null, "reflectance_percent": {"450 nm": 67, "550 nm": 62, "633 nm": 72, "650 nm": 76}, "permittivity_at_633_nm": {"ε1": -11, "ε2": 8.9}, "dip_in_reflectance": {"wavelength_nm": 580, "reflectance_percent": 59}, "interband_ε2": {"0.5 eV": 113, "0.75 eV": 80, "1 eV": 38, "1.25 eV": 22, "1.5 eV": 13, "2 eV": 8.7, "3 eV": 7.8, "5 eV": 2.5}, "plasmonic_quality_−ε1/ε2_at_633_nm": 1.3, "colour_CIELAB": {"L*": 84, "a*": 2, "b*": -3, "C*": 3}, "sunlight_absorbed_by_an_opaque_piece_percent": 23, "daylight_through_a_10_nm_film_percent": 31, "width_of_hyperbolic_range_eV": 0.0, "absorption_of_a_small_sphere_in_water_um2_per_um3": {"400 to 700 nm": 20, "700 to 1350 nm": 2.5}, "mean_interband_ε2_from_800_to_2500_nm": 50}, "structure": {"cell": {"a": 4.45, "b": 7.346, "c": 12.616}, "sites": [["Mg", "4g", 0, 0.3098, 0], ["Mg", "4i", 0, 0, 0.1453], ["Mg", "8l", 0, 0.2176, 0.341], ["Pd", "4j", 0.5, 0, 0.3088], ["Au", "2b", 0, 0.5, 0.5]], "relaxed_in": "r²SCAN", "starting_structure": "a calculated one from the Alexandria database"}, "ground_state": {"method": "r²SCAN", "program": "dft", "energy_above_hull_meV_per_atom": 32, "magnetic_order": "none"}, "notes_on_the_results": {"notes": ["The free electrons' plasma energy is 5.81 eV (6.6 along a, 6.0 along b and 4.7 along c). The plasmon is given for light polarised along a, where the crystal conducts best. With the transitions between bands, the lowest plasmon lies at 11.46 eV, where that polarisation's ε₁ rises through zero and ε₂, with the free electrons' part, is 0.92.", "Up to 8 eV, the mean ε₂ of the transitions between bands has a local peak of 14 at 2.3 eV. For light polarised along a, the ε₂ of the transitions between bands is already over 1 at 0.3 eV, the lowest energy that is looked at, so no onset is given. A clear window, in which it stays under 1 just above the plasmon, is looked for only where the plasmon lies under 5 eV.", "At 633 nm, depending on the polarisation, it reflects 74% along a, 69% along b and 74% along c, a contrast of 5 points.", "Between 0.5 and 5 eV, a small sphere of it in water absorbs with its most prominent peak at 4.90 eV, where its cross-section for each volume is 194 μm² per μm³ and ε is −3.2 + 2.5i for the polarisation that absorbs most. The sphere's plasmon needs ε₁ near −3.5 and a small ε₂."]}, "run_times": {"this_property": ["r²SCAN single point with independent-particle optics (11 atoms, 300 k-points, 150-point k-mesh for the optics, 141 bands, k·p interpolation between the k-points): 84 s on 4 vCPUs (Intel Xeon)."]}}